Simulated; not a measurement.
{"property": "how strain changes a hop's barrier", "host": "polar orthorhombic HfO2", "formula": "HfO2", "defect": "an interstitial W", "symbol": "W_i", "method": "Plane-wave PAW DFT, in a supercell of 144 sites with one k-point away from Γ, Gaussian smearing of 0.01 eV and no symmetry, at 0 K and without vibrations, dispersion or spin–orbit coupling. The starts are the lowest form and the highest saddle of the lowest path for long-range travel that a search with elastic bands had found in r²SCAN, without strain and with an older build. r²SCAN relaxed the atoms to 0.005 eV/Å without strain, and to 0.01 at each strain of the series. The saddle, to twice those forces, came from a minimum-mode search that tested its curvature and order once but not its ends, and was mostly followed by relaxations across that mode and our own Newton steps along it. HSE06 and PBEsol each moved the atoms again, without strain. Each method has its own lattice and elastic constants, and its cutoff's middle is 570 eV in r²SCAN, 510 eV in HSE06 and 510 eV in PBEsol. Each relaxed cell was searched for lower electronic states. A strained one starts from the unstrained structure and magnetic order, so another form may come lower under strain. Dipoles come from the stress less the perfect supercell's, averaged over the defect's own symmetry. Charged formation energies have Kumagai and Oba's correction, with r²SCAN's static permittivity and its slope in the strain. Their dipoles take the band edge's own slope, in place of the program's estimated offset. A barrier is a plain difference of energies.", "known_error": "This kind missed its check against measurements. The main methods missed five measured migration volumes, all small, by 93% of their mean size on average. Only one was in a host with a gap, germanium, where r²SCAN has the right sign but over twice the size. No saddle's anisotropy was checked. A migration volume can depend on the supercell's size, mostly in oxides and Ge. In r²SCAN a larger supercell changed 13 of 77 migration volumes by over 10% and 0.5 Å³, with a median of 19% among those. Ten of them were among the 32 in oxides, and two among the five in Ge.", "definitions": "Strain and stress are positive in tension. The conventional cell's a lies along x and its b in the plane of x and y, and tensors are listed as xx, yy, zz, yz, xz and xy. The elastic dipole is minus the formation energy's slope in the strain, with the atoms' chemical potentials fixed. The relaxation volume is that energy's slope in the pressure, where 1 Å³ is 6.24 meV/GPa. It's the crystal's change of volume at a fixed number of sites. An atom's listed neighbours are only its nearest, and may leave out bonds that are over about a tenth longer. A charged defect's values depend on where its electrons go, and have the Fermi level tied to the valence band's top unless they name the conduction band. Where a strain splits either edge, dipoles and slopes take its mean. The barrier is the saddle's energy over the lowest form's, which needn't lie beside it, and leaves out the defect's formation. The migration dipole is the saddle's less the mean over the lowest form's orientations, and a positive migration volume means that pressure raises the barrier. Under biaxial strain the crystal is a film on the named plane with a free face, and under uniaxial stress a bar along the named direction with free sides, both by linear elasticity.", "notes": ["This charge needn't be the stable one at a given Fermi level.", "The series changes the barrier by more than the margin at which the search met another path's top. No such rival was strained, so at the larger strains this needn't be the barrier to travel.", "Without strain, one such path runs only along one line, or any equivalent one, and the search found none as low that spreads further.", "At a biaxial strain of +2% in r²SCAN, the lowest form may have changed its form, as an atom moved 0.47 Å and its energy is 63 meV lower than the stresses account for.", "At some strains the program doubted the state or energy of the saddle (replaced_spins)."], "host_crystal": {"space_group": "Pca2_1", "a_b_c_Å": {"r²SCAN": [5.246, 5.03, 5.059], "HSE06": [5.245, 5.034, 5.061], "PBEsol": [5.228, 5.018, 5.042]}, "volume_per_atom_Å3": {"r²SCAN": 11.12, "HSE06": 11.14, "PBEsol": 11.02}, "bulk_modulus_GPa": {"r²SCAN": 223, "HSE06": 222, "PBEsol": 222}, "elastic_constants_in_r²SCAN_GPa": {"C11": 391, "C12": 149, "C13": 112, "C22": 419, "C23": 134, "C33": 411, "C44": 98, "C55": 94, "C66": 138}, "band_gap_eV": {"r²SCAN": 4.94, "HSE06": 6.09, "PBEsol": 4.34}, "gap_under_pressure_meV_per_GPa": {"r²SCAN": 11.1, "HSE06": 8.8, "PBEsol": 11.4}}, "lowest_form": {"charge": 2, "net_spin_μB": 0, "structure_in_r²SCAN": {"point_group_within_0.1_Å": "1", "in_words": "One W lies between the sites, with 7 O at 2.02 to 2.38 Å and 6 Hf at 2.68 to 2.85 Å. One O has 1 W at 2.02 Å and 3 Hf at 2.12 to 2.31 Å, and lies 0.54 Å from a site of O, which in the perfect crystal has 3 neighbours at a mean 2.10 Å.", "nearest_atoms_Å": ["O 0.57 0.60 -0.58", "W -0.57 -0.60 0.58", "O -1.62 -1.76 -0.77", "O -1.07 0.81 2.06", "Hf -0.50 2.16 0.38", "O -1.89 -1.81 1.73", "O 0.67 -2.01 1.72", "Hf -0.17 -0.71 -2.25", "O -2.08 0.80 -0.33", "Hf 2.19 -0.68 0.47", "O 0.91 -1.91 -0.75", "Hf -0.21 -0.76 3.23", "Hf -0.61 -3.31 0.52", "Hf -3.32 -0.79 0.46"]}, "Bader_charges_and_volumes_in_r²SCAN": "W +1.56 e and 10.9 Å³; O -1.33 e and 10.4 Å³; the perfect host's Hf +2.74 e and 9.8 Å³; the perfect host's O -1.37 e and 11.8 Å³", "elastic_dipole_eV": {"r²SCAN": [22.9, 23.3, 23.2, -2.6, 1.5, 5.9], "HSE06": [22.2, 22.5, 22.6, -2.7, 1.9, 6.1], "PBEsol": [21.3, 22.5, 22.4, -2.5, 1.3, 6.2]}, "relaxation_volume_Å3": {"r²SCAN": 16.6, "HSE06": 16.2, "PBEsol": 16.0}, "relaxation_volume_with_the_Fermi_level_at_the_conduction_band_Å3": {"r²SCAN": 20.2, "HSE06": 19.0, "PBEsol": 19.6}}, "saddle": {"charge": 2, "net_spin_μB": 0, "structure_in_r²SCAN": {"point_group_within_0.1_Å": "1", "in_words": "One W lies between the sites, with 5 O at 1.96 to 2.28 Å, 1 Hf at 2.40 Å, 1 O at 2.49 Å and 1 Hf at 2.58 Å. One O has 1 W at 1.98 Å and 2 Hf at 2.08 to 2.13 Å, and lies 0.75 Å from a site of O, which in the perfect crystal has 3 neighbours at a mean 2.10 Å. The host's other largest moves are Hf by 0.91 Å, O by 0.54 Å, O by 0.42 Å and O by 0.42 Å.", "nearest_atoms_Å": ["O 0.41 -0.15 0.89", "W -0.41 0.15 -0.89", "O -1.15 0.64 -2.63", "O -2.15 0.59 0.11", "Hf 2.23 -1.16 0.90", "Hf -0.48 1.77 1.11", "O 1.36 -0.24 -2.13", "O -1.43 -1.84 -0.44", "Hf 0.04 -1.97 -1.91", "O 0.90 2.22 -0.49", "O 1.28 -2.81 -3.21"]}, "Bader_charges_and_volumes_in_r²SCAN": "W +1.64 e and 12.0 Å³; O -1.30 e and 10.8 Å³", "elastic_dipole_eV": {"r²SCAN": [19.0, 11.1, 27.5, 6.6, 3.3, -15.0], "HSE06": [19.0, 11.2, 28.2, 6.9, 3.3, -15.2], "PBEsol": [18.9, 10.1, 25.5, 6.2, 2.8, -15.1]}, "relaxation_volume_Å3": {"r²SCAN": 14.1, "HSE06": 14.4, "PBEsol": 13.5}, "relaxation_volume_with_the_Fermi_level_at_the_conduction_band_Å3": {"r²SCAN": 17.7, "HSE06": 17.2, "PBEsol": 17.1}}, "hop": {"largest_moves_between_its_ends": "W by (-2.6, -2.4, 0.0) Å", "barrier_eV": {"r²SCAN": 2.83, "HSE06": 3.07, "PBEsol": 2.83}, "migration_dipole_eV": {"r²SCAN": [-3.9, -12.2, 4.4, 6.6, 3.3, -15.0], "HSE06": [-3.2, -11.2, 5.7, 6.9, 3.3, -15.2], "PBEsol": [-2.3, -12.4, 3.2, 6.2, 2.8, -15.1]}, "migration_volume_Å3": {"r²SCAN": -2.5, "HSE06": -1.8, "PBEsol": -2.5}, "slopes_of_the_barrier": {"meV_per_%_of_biaxial_strain": {"(0 0 1)": {"r²SCAN": 187, "HSE06": 178, "PBEsol": 168}}, "meV_per_%_of_strain_under_uniaxial_stress": {"[1 0 0]": {"r²SCAN": 10, "HSE06": 9, "PBEsol": -10}}}, "classical_rates_with_an_assumed_prefactor_of_1e13_per_s": {"at_400_°C": {"log10_of_hops_per_s": {"r²SCAN": -8.2, "HSE06": -10.0, "PBEsol": -8.2}, "factor_at_1_GPa_of_pressure": {"r²SCAN": 1.3, "HSE06": 1.2, "PBEsol": 1.3}, "range_of_the_methods_in_decades": 1.8}}}, "agreement_of_the_methods": "Each of the defect's volumes and slopes has 3 methods. Of the 7 that aren't close to zero, they differ on the sign of 1 (the uniaxial slope for the barrier on [1 0 0]), and their range is a median 7% of the largest size.", "series_in_r²SCAN": {"hydrostatic_pressure": {"volume_change_%": [-1.5, 0.0, 1.5], "pressure_GPa": [3.49, 0.0, -3.19], "lowest_form": {"mean_distance_from_W_to_its_6_nearest_O_Å": [2.123, 2.126, 2.127]}, "saddle": {"mean_distance_from_W_to_its_3_nearest_O_Å": [1.992, 1.994, 1.994]}, "barrier_eV": [2.773, 2.827, 2.877]}, "biaxial_strain_on_(0 0 1)": {"strain_%": [-2.0, -1.0, 0.0, 1.0, 2.0], "stress_GPa": [-10.48, -5.03, 0.0, 4.53, 8.4], "volume_change_per_unit_strain": 1.4, "lowest_form": {"mean_distance_from_W_to_its_6_nearest_O_Å": [2.124, 2.125, 2.126, 2.127, 2.089]}, "saddle": {"mean_distance_from_W_to_its_3_nearest_O_Å": [1.989, 1.995, 1.994, 1.991, 1.986]}, "barrier_eV": [2.436, 2.634, 2.827, 3.009, 3.357]}, "uniaxial_stress_along_[1 0 0]": {"strain_%": [-1.0, 0.0, 1.0], "stress_GPa": [-3.38, 0.0, 3.15], "volume_change_per_unit_strain": 0.52, "lowest_form": {"mean_distance_from_W_to_its_6_nearest_O_Å": [2.131, 2.126, 2.122]}, "saddle": {"mean_distance_from_W_to_its_3_nearest_O_Å": [1.991, 1.994, 1.997]}, "barrier_eV": [2.825, 2.827, 2.847]}}, "run_times": ["r²SCAN relaxation and search for lower states of the perfect supercell, in the DFT code (144 atoms): 171 s on 16 vCPUs (AMD EPYC).", "r²SCAN relaxation and search for lower states, in the DFT code, 2 runs (145 atoms): 353 to 439 s each on 16 vCPUs (AMD EPYC).", "r²SCAN relaxations and searches for lower states under strain of the perfect supercell, in the DFT code, 3 runs (144 atoms): 252 to 462 s each on 16 vCPUs (AMD EPYC).", "r²SCAN relaxations and searches for lower states under strain, in the DFT code (145 atoms): 5,347 s on 16 vCPUs (AMD EPYC).", "r²SCAN saddle search and search for lower states, in the DFT code (145 atoms): 1,983 s on 16 vCPUs (AMD EPYC).", "r²SCAN saddle searches and searches for lower states under strain, in the DFT code (145 atoms): 11,220 s on 16 vCPUs (Intel Xeon).", "HSE06 relaxation and search for lower states of the perfect supercell, in the DFT code (144 atoms): 43 s on one H200.", "HSE06 relaxation and search for lower states, in the DFT code (145 atoms): 45 s on one H200.", "HSE06 saddle search and search for lower states, in the DFT code (145 atoms): 161 s on one H200.", "PBEsol relaxation and search for lower states of the perfect supercell, in the DFT code (144 atoms): 105 s on 8 vCPUs (AMD EPYC).", "PBEsol relaxation and search for lower states, in the DFT code (145 atoms): 158 s on 8 vCPUs (AMD EPYC).", "PBEsol saddle search and search for lower states, in the DFT code (145 atoms): 361 s on 8 vCPUs (AMD EPYC)."]}